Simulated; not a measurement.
{"formula": "La3Au7Ga4", "space_group": "C2/m", "property": "relaxed structure and formation energy", "method": {"name": "r²SCAN", "program": "our DFT code", "known_error": "On alloys and other crystals with few anions or none in our tests, it missed measured formation enthalpies by 0.05 eV per atom and volumes by 1.5% on average. Its competing phases and elements may have used any of our builds. Put on one zero, their energies agreed within 0.13 meV per atom in nine of ten, but about one magnetic run in fifty ended in another state."}, "notes": ["A learned potential took the relaxation's first steps, and DFT finished it. No distortion of lower symmetry was looked for, except any that an order of spins or orbitals brings, so the crystal may be unstable against one.", "The values with spin–orbit coupling rest on a further run, with no atom moved. All the others leave it out. In our tests on six compounds, our DFT code and VASP differed by 0.01 eV per atom on average in the coupling's effect on the formation energy.", "The hull is built from a list of measured and predicted phases of these elements, in the same method. Most of those were relaxed by a learned potential and then loosely by DFT, which in a few left the potential's cell as it was.", "In our tests the cohesive energies of 22 transition metals missed by 0.4 eV per atom on average, and a compound carries its elements' errors in proportion.", "The states at the Fermi level are averaged over about 0.1 eV.", "A label such as La1 counts that element's sites, in the structure's order.", "The formation energy is relative to double hcp La, fcc Au and α-Ga.", "Our list of phases has no other structure of this formula, so none was compared."], "structure": {"cell": {"a": 16.594, "b": 4.493, "c": 9.584, "beta": 124.88}, "sites": [["La", "2a", 0, 0, 0], ["La", "4i", 0.3151, 0, 0.3144], ["Au", "2c", 0, 0, 0.5], ["Au", "4i", 0.1384, 0, 0.8731], ["Au", "4i", 0.3236, 0, 0.6923], ["Au", "4i", 0.4979, 0, 0.2699], ["Ga", "4i", 0.1298, 0, 0.4111], ["Ga", "4i", 0.3253, 0, 0.9647]], "relaxed_in": "r²SCAN", "before_relaxation": {"source": "a calculated one from the Alexandria database", "space_group": "C2/m", "cell": {"a": 16.728, "b": 4.545, "c": 9.58, "beta": 124.69}, "sites": [["La", "2a", 0, 0, 0], ["La", "4i", 0.3141, 0, 0.3127], ["Au", "2c", 0, 0, 0.5], ["Au", "4i", 0.139, 0, 0.8727], ["Au", "4i", 0.3235, 0, 0.6902], ["Au", "4i", 0.4977, 0, 0.2727], ["Ga", "4i", 0.1308, 0, 0.4129], ["Ga", "4i", 0.3258, 0, 0.964]]}}, "values": {"formation_energy_eV_per_atom": -0.713, "energy_above_hull_meV_per_atom": 51, "cohesive_energy_eV_per_atom": 4.08, "band_gap_eV": 0.0, "states_at_fermi_level_per_eV_per_atom": 0.55, "unenhanced_sommerfeld_coefficient_mJ_per_K2_per_mol_of_atoms": 1.3, "density_g_per_cm3": 11.75, "volume_Å3_per_atom": 20.94, "magnetic_order": "none", "formation_energy_with_spin_orbit_eV_per_atom": -0.733, "band_gap_with_spin_orbit_eV": 0.0, "states_at_fermi_level_with_spin_orbit_per_eV_per_atom": 0.55, "dimensions_of_bonding": 3, "is_polar": false, "nearest_neighbours_Å": {"Au–Ga": 2.59, "La–Au": 3.15, "La–Ga": 3.17}, "neighbours": {"La1": "10 Au (2 at 3.15, 4 at 3.44 and 4 at 3.53 Å) and 6 Ga (2 at 3.23 and 4 at 3.53 Å)", "La2": "6 Ga at 3.17 to 3.69 Å and 10 Au at 3.19 to 3.54 Å", "Au1": "2 Ga at 2.73 Å, 6 Au (2 at 2.94 and 4 at 3.13 Å) and 4 La at 3.37 Å [cuboctahedron]", "Au2": "3 Ga (2 at 2.60 and 1 at 2.70 Å), 3 Au (2 at 2.91 and 1 at 2.94 Å) and 4 La (1 at 3.15, 2 at 3.23 and 1 at 3.51 Å)", "Au3": "4 Ga (1 at 2.59, 2 at 2.74 and 1 at 2.77 Å), 1 Au at 2.77 Å and 5 La (2 at 3.19, 2 at 3.53 and 1 at 3.54 Å)", "Au4": "3 Ga (1 at 2.68 and 2 at 2.88 Å), 5 Au (1 at 2.77, 2 at 2.91 and 2 at 3.13 Å) and 4 La (1 at 3.30, 1 at 3.37 and 2 at 3.44 Å)", "Ga1": "6 Au at 2.73 to 2.88 Å and 4 La (2 at 3.17, 1 at 3.23 and 1 at 3.69 Å) [1 more Au at 3.66 Å]", "Ga2": "5 Au at 2.59 to 2.70 Å and 5 La (2 at 3.24, 1 at 3.45 and 2 at 3.53 Å)"}, "shortest_distances_of_other_pairs_Å": {"Ga–Ga": 3.7}, "lowest_mixture_of_other_formulas": [{"formula": "LaAu2Ga2", "space_group": "P4/nmm", "share_of_atoms": 0.714, "formation_energy_eV_per_atom": -0.76, "structure_is_from": "Alexandria"}, {"formula": "LaAu3", "space_group": "P2_1/m", "share_of_atoms": 0.286, "formation_energy_eV_per_atom": -0.774, "structure_is_from": "our own calculations"}], "energy_above_that_mixture_meV_per_atom": 51}, "notes_on_the_results": {"notes": ["The relaxed crystal is itself among the listed phases, one from Alexandria.", "No lower state came from starting with parallel or opposed spins."]}, "run_times": {"relaxation_and_ground_state": ["The learned potential PET-MAD, first guess at the structure, which DFT may not use (14 atoms): 12 s on 4 vCPUs (Intel Xeon).", "Our DFT code, r²SCAN single point, 2 runs (14 atoms): 18 s (135 k-points, light settings) and 28 s (40 k-points, spin-polarised) on 4 vCPUs (AMD EPYC).", "Our DFT code, r²SCAN single point, 12 runs: from 8 s (14 atoms, 144 k-points, light settings) to 51 s (28 atoms, 72 k-points, spin-polarised, light settings) on 16 vCPUs, summing to 3.9 min.", "Our DFT code, r²SCAN relaxation (14 atoms, 135 k-points, 6 steps): 15 s on 16 vCPUs (AMD EPYC).", "Our DFT code, r²SCAN single point with band energies (14 atoms, 144 k-points, bands at 218 k-points): 32 s on 16 vCPUs (AMD EPYC).", "Our DFT code, r²SCAN single point with density of states (14 atoms, 81 k-points, 648-point k-mesh for the density of states): 20 s on 16 vCPUs (AMD EPYC).", "Our DFT code, r²SCAN+SOC single point with density of states (14 atoms, 81 k-points, 648-point k-mesh for the density of states): 68 s on 16 vCPUs (AMD EPYC).", "Together these used 1.7 vCPU-hours."]}}